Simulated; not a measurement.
{"material": "amorphous Be₀.₈Ta₀.₂O₁.₁₁N₀.₁₂ on Ge", "family": "amorphous insulators on silicon, germanium and other cubic channels", "design": {"channel": "Ge", "host": "Be", "guest": "Ta", "share": 0.2, "nitrogen": 0.1}, "what": "one cell of amorphous Be₀.₈Ta₀.₂O₁.₁₁N₀.₁₂", "formula": "Be48Ta12N8O66", "method": "Quenched from the melt with the learned potential PET-MAD, which also gave the vibrations, and relaxed with its cell in r²SCAN (our DFT code). The gap with vibrations is from one snapshot, so its difference from the gap at rest is noisy. A gap is at Γ. It passes over one filled level for every 20 anions, and up to as many empty ones that are spread over fewer than ten atoms. The optical permittivity is from r²SCAN in VASP.", "check_against_measurements": {"summary": "This method failed its check, against internal photoemission from one group on 12 channels and photoemission from seven groups on silicon. Between channels, a change in the insulator's conduction edge over the channel's valence edge was 0.68 eV off (root mean square), where 0.5 was allowed and predicting no change gives 0.70. A change of insulator was 0.69 eV off for electrons, against 0.64, and 0.87 for holes, against 0.92. Without silica, both were about twice as far off as predicting no change. Against internal photoemission, the conduction edges of insulators other than silica lay 0.5 eV too low on silicon, on average, and 0.5 eV too high on germanium. Barriers for holes were 0.7 eV too high on average, and Al₂O₃'s and HfO₂'s on silicon 0.9 to 2.3 eV too high. Nine of the alloy channels weren't compared, SiGe among them. The channel's gap, which the barrier for electrons subtracts, is unchecked, as are the density, the permittivity and the bonds.", "properties": {}}, "caveats": ["By our own rule, a cell is partly crystallised if its cations' strongest Bragg peak is over half a perfect crystal's. Glassy ones have 0.15 to 0.4 of it, and some lie between.", "The hybrid's gaps of these glasses can miss those of real films by about 2 eV either way. Silica's is 9.9 eV against a measured 8.9 (Afanas'ev and Stesmans, 2000)."], "quench_ps": 15.0, "partly_crystallised": false, "density_g_cm3": 4.402, "optical_permittivity_zz": 3.305, "gap_ev": {"r2scan": 4.367, "hse06": 5.11, "dielectric_dependent_pbe0": 6.656, "dielectric_dependent_pbe0_with_vibrations": 6.491}, "cations": {"Be": {"anions_around": 3.458, "median_bond_angstrom": 1.6}, "Ta": {"anions_around": 5.5, "median_bond_angstrom": 1.972}}, "largest_force_left_ev_angstrom": 0.02, "structure_from_learned_potential": {"lattice_angstrom": [[11.274, 0.0, 0.0], [0.0, 11.274, 0.0], [0.0, 0.0, 11.274]], "sites_fractional": [["Be", 0.8375, 0.347, 0.6378], ["O", 0.3182, 0.5948, 0.7713], ["O", 0.6321, 0.056, 0.4618], ["Be", 0.6018, 0.406, 0.7545], ["Be", 0.4326, 0.1761, 0.2723], ["O", 0.4234, 0.9834, 0.397], ["O", 0.5147, 0.7381, 0.7641], ["N", 0.5738, 0.6975, 0.1608], ["O", 0.1151, 0.9406, 0.1667], ["O", 0.7428, 0.1866, 0.1363], ["Be", 0.7742, 0.4787, 0.856], ["O", 0.3703, 0.2774, 0.0615], ["Ta", 0.425, 0.4238, 0.4386], ["Be", 0.2003, 0.0898, 0.8642], ["Be", 0.8716, 0.7671, 0.8329], ["O", 0.5508, 0.1208, 0.246], ["Ta", 0.7524, 0.445, 0.3765], ["Be", 0.2405, 0.8355, 0.6599], ["Be", 0.043, 0.8267, 0.7104], ["O", 0.9776, 0.953, 0.7434], ["Be", 0.787, 0.9264, 0.1206], ["Be", 0.1159, 0.6415, 0.3074], ["O", 0.7398, 0.7989, 0.8103], ["O", 0.74, 0.3917, 0.7428], ["Ta", 0.9598, 0.1087, 0.7039], ["Be", 0.206, 0.8508, 0.9026], ["N", 0.7759, 0.2002, 0.6111], ["Be", 0.6598, 0.908, 0.8165], ["Ta", 0.0507, 0.3353, 0.3137], ["N", 0.4274, 0.339, 0.5919], ["Be", 0.1778, 0.9547, 0.5342], ["O", 0.4244, 0.7188, 0.3858], ["O", 0.6929, 0.4478, 0.1712], ["O", 0.4408, 0.1038, 0.5996], ["O", 0.5133, 0.5035, 0.729], ["Be", 0.5006, 0.01, 0.523], ["O", 0.9561, 0.7221, 0.7365], ["Be", 0.6403, 0.8316, 0.2076], ["O", 0.6534, 0.9577, 0.1133], ["O", 0.2557, 0.9755, 0.6461], ["O", 0.0886, 0.3739, 0.4668], ["Be", 0.0746, 0.2568, 0.0221], ["O", 0.1673, 0.1625, 0.0473], ["O", 0.8128, 0.3766, 0.9688], ["O", 0.3339, 0.5357, 0.5326], ["O", 0.1061, 0.5835, 0.8666], ["O", 0.9742, 0.3051, 0.6762], ["O", 0.7842, 0.8176, 0.2079], ["Ta", 0.4278, 0.641, 0.2393], ["Be", 0.2035, 0.6585, 0.8106], ["Be", 0.1509, 0.0265, 0.0608], ["N", 0.1751, 0.0148, 0.4064], ["N", 0.6708, 0.5799, 0.9088], ["Be", 0.0847, 0.3021, 0.7794], ["Be", 0.0979, 0.9485, 0.3043], ["Be", 0.6257, 0.1118, 0.1349], ["O", 0.1771, 0.7914, 0.7784], ["Be", 0.9373, 0.5561, 0.5425], ["Be", 0.3524, 0.4177, 0.0117], ["Be", 0.2746, 0.7512, 0.0444], ["O", 0.855, 0.151, 0.8362], ["O", 0.9047, 0.526, 0.8442], ["O", 0.5562, 0.8968, 0.9085], ["Ta", 0.6153, 0.5593, 0.0667], ["O", 0.3423, 0.7962, 0.9377], ["N", 0.3397, 0.1184, 0.828], ["O", 0.0306, 0.5278, 0.6336], ["Be", 0.7065, 0.1749, 0.4835], ["Be", 0.9153, 0.9489, 0.4672], ["O", 0.5506, 0.1178, 0.0036], ["O", 0.5723, 0.4844, 0.4034], ["O", 0.9215, 0.7364, 0.9638], ["Be", 0.9977, 0.5876, 0.7522], ["Be", 0.3445, 0.0677, 0.6914], ["O", 0.3544, 0.4886, 0.2826], ["Be", 0.227, 0.4509, 0.1931], ["Be", 0.4275, 0.2149, 0.5268], ["N", 0.8941, 0.4224, 0.2724], ["O", 0.1985, 0.316, 0.2281], ["O", 0.7995, 0.8716, 0.4678], ["O", 0.6586, 0.0281, 0.7557], ["O", 0.4207, 0.2552, 0.3895], ["O", 0.9797, 0.8972, 0.3572], ["Ta", 0.8223, 0.3246, 0.1277], ["Be", 0.4586, 0.8144, 0.8775], ["O", 0.1144, 0.515, 0.2536], ["Be", 0.0713, 0.3973, 0.6059], ["O", 0.8357, 0.4559, 0.5259], ["Be", 0.4712, 0.7911, 0.6313], ["Be", 0.5572, 0.0214, 0.3371], ["N", 0.9938, 0.6988, 0.2269], ["Be", 0.6526, 0.6973, 0.8276], ["Be", 0.126, 0.4835, 0.9716], ["Ta", 0.7099, 0.182, 0.762], ["O", 0.9047, 0.9472, 0.0652], ["Be", 0.2595, 0.2117, 0.1468], ["O", 0.0064, 0.1817, 0.3413], ["O", 0.9954, 0.5179, 0.045], ["Be", 0.0862, 0.73, 0.4952], ["Be", 0.9779, 0.6115, 0.939], ["O", 0.0642, 0.3501, 0.9151], ["Be", 0.2999, 0.0377, 0.3429], ["Be", 0.0619, 0.0983, 0.4304], ["Be", 0.6669, 0.912, 0.4639], ["O", 0.7113, 0.2873, 0.4021], ["O", 0.1443, 0.7693, 0.0125], ["O", 0.9739, 0.0575, 0.5343], ["O", 0.318, 0.1165, 0.2315], ["Be", 0.5748, 0.9841, 0.0049], ["Ta", 0.4361, 0.216, 0.9164], ["O", 0.1842, 0.3689, 0.6972], ["Be", 0.9435, 0.4256, 0.938], ["O", 0.3431, 0.7623, 0.5974], ["O", 0.5679, 0.278, 0.8137], ["O", 0.9619, 0.6708, 0.4701], ["O", 0.9817, 0.2778, 0.1189], ["O", 0.1088, 0.8349, 0.5779], ["Be", 0.3104, 0.6762, 0.4887], ["O", 0.2344, 0.4728, 0.054], ["O", 0.1023, 0.158, 0.7835], ["O", 0.4605, 0.5057, 0.0619], ["Be", 0.4519, 0.6165, 0.7631], ["O", 0.5993, 0.88, 0.3325], ["O", 0.1869, 0.6873, 0.4144], ["Be", 0.4814, 0.8489, 0.4089], ["Ta", 0.8646, 0.7514, 0.3467], ["Ta", 0.3386, 0.4325, 0.7028], ["O", 0.1707, 0.9774, 0.9348], ["O", 0.5449, 0.8693, 0.5463], ["Be", 0.9951, 0.5474, 0.182], ["Ta", 0.004, 0.8161, 0.0948], ["O", 0.307, 0.7161, 0.1683], ["O", 0.3646, 0.3768, 0.8658], ["O", 0.76, 0.6239, 0.3595]]}, "structure_after_r2scan": {"lattice_angstrom": [[11.367, 0.023, -0.102], [0.023, 11.285, 0.054], [-0.102, 0.054, 11.093]], "sites_fractional": [["Be", 0.8382, 0.3492, 0.6386], ["O", 0.318, 0.5936, 0.7741], ["O", 0.6317, 0.0537, 0.4663], ["Be", 0.5992, 0.4054, 0.754], ["Be", 0.4302, 0.175, 0.2678], ["O", 0.4244, 0.981, 0.3962], ["O", 0.5131, 0.7353, 0.7673], ["N", 0.5749, 0.6963, 0.1611], ["O", 0.1142, 0.9448, 0.1666], ["O", 0.7423, 0.1849, 0.139], ["Be", 0.7726, 0.4822, 0.8546], ["O", 0.3721, 0.2789, 0.0678], ["Ta", 0.4225, 0.4204, 0.4343], ["Be", 0.2001, 0.0984, 0.8767], ["Be", 0.8707, 0.7711, 0.8225], ["O", 0.5488, 0.1203, 0.2461], ["Ta", 0.7459, 0.4421, 0.3779], ["Be", 0.2418, 0.8332, 0.6619], ["Be", 0.0435, 0.8269, 0.709], ["O", 0.9759, 0.9516, 0.7463], ["Be", 0.7859, 0.9246, 0.118], ["Be", 0.1149, 0.6409, 0.3111], ["O", 0.7379, 0.8009, 0.8036], ["O", 0.7371, 0.3922, 0.7421], ["Ta", 0.9584, 0.1085, 0.7072], ["Be", 0.2079, 0.851, 0.9038], ["N", 0.7814, 0.196, 0.6181], ["Be", 0.6592, 0.9107, 0.8152], ["Ta", 0.0492, 0.3284, 0.311], ["N", 0.4268, 0.3367, 0.5924], ["Be", 0.1809, 0.9539, 0.5364], ["O", 0.4271, 0.7171, 0.3886], ["O", 0.6958, 0.4462, 0.1734], ["O", 0.4394, 0.1008, 0.6015], ["O", 0.5107, 0.5029, 0.7273], ["Be", 0.5003, 0.0079, 0.5255], ["O", 0.9546, 0.7232, 0.7268], ["Be", 0.6394, 0.83, 0.207], ["O", 0.6538, 0.9579, 0.1137], ["O", 0.2588, 0.9722, 0.6508], ["O", 0.0895, 0.3667, 0.4661], ["Be", 0.0736, 0.2598, 0.0198], ["O", 0.1686, 0.1648, 0.0364], ["O", 0.8127, 0.3814, 0.9683], ["O", 0.3335, 0.5325, 0.5309], ["O", 0.1044, 0.5842, 0.8614], ["O", 0.9742, 0.3074, 0.6761], ["O", 0.7821, 0.814, 0.2046], ["Ta", 0.4346, 0.634, 0.2427], ["Be", 0.2041, 0.6572, 0.8101], ["Be", 0.1541, 0.028, 0.0617], ["N", 0.1772, 0.0145, 0.4075], ["N", 0.6701, 0.5824, 0.908], ["Be", 0.0837, 0.3018, 0.7786], ["Be", 0.0958, 0.9509, 0.3053], ["Be", 0.6256, 0.1113, 0.1361], ["O", 0.1764, 0.7898, 0.7795], ["Be", 0.9386, 0.554, 0.537], ["Be", 0.3536, 0.4188, 0.0149], ["Be", 0.2778, 0.7514, 0.0479], ["O", 0.8607, 0.153, 0.845], ["O", 0.9022, 0.5297, 0.8386], ["O", 0.5562, 0.8973, 0.9062], ["Ta", 0.6173, 0.5589, 0.0671], ["O", 0.3442, 0.7977, 0.9405], ["N", 0.3384, 0.123, 0.8314], ["O", 0.0337, 0.5269, 0.6287], ["Be", 0.7016, 0.1734, 0.4926], ["Be", 0.9162, 0.9498, 0.4676], ["O", 0.5516, 0.1185, 0.0046], ["O", 0.5615, 0.4926, 0.3864], ["O", 0.9249, 0.7413, 0.9555], ["Be", 0.997, 0.5887, 0.7455], ["Be", 0.3448, 0.0662, 0.6951], ["O", 0.3457, 0.486, 0.2817], ["Be", 0.2246, 0.4505, 0.1936], ["Be", 0.4256, 0.2129, 0.5278], ["N", 0.8837, 0.3974, 0.286], ["O", 0.1955, 0.3146, 0.2227], ["O", 0.8012, 0.8712, 0.469], ["O", 0.6612, 0.0354, 0.7646], ["O", 0.4165, 0.2528, 0.3875], ["O", 0.9785, 0.8982, 0.3564], ["Ta", 0.8226, 0.3217, 0.1297], ["Be", 0.4589, 0.8133, 0.8798], ["O", 0.1103, 0.5152, 0.2533], ["Be", 0.0712, 0.3953, 0.6046], ["O", 0.8343, 0.4578, 0.5281], ["Be", 0.4706, 0.789, 0.6333], ["Be", 0.5558, 0.0199, 0.3379], ["N", 0.9963, 0.7038, 0.2223], ["Be", 0.6505, 0.7007, 0.8257], ["Be", 0.1269, 0.4836, 0.9659], ["Ta", 0.715, 0.1877, 0.7714], ["O", 0.9012, 0.9492, 0.0623], ["Be", 0.2604, 0.2135, 0.1435], ["O", 0.0108, 0.1738, 0.3352], ["O", 0.9966, 0.5222, 0.0406], ["Be", 0.0887, 0.7304, 0.4947], ["Be", 0.9785, 0.6157, 0.9319], ["O", 0.0622, 0.3539, 0.9131], ["Be", 0.3, 0.0353, 0.3423], ["Be", 0.0646, 0.0963, 0.4327], ["Be", 0.6681, 0.9107, 0.467], ["O", 0.6913, 0.2921, 0.4195], ["O", 0.1476, 0.7686, 0.0147], ["O", 0.9744, 0.0584, 0.5344], ["O", 0.3164, 0.113, 0.2272], ["Be", 0.5741, 0.985, 0.0033], ["Ta", 0.4362, 0.2196, 0.9185], ["O", 0.1848, 0.3663, 0.6979], ["Be", 0.9416, 0.429, 0.9355], ["O", 0.3432, 0.7608, 0.5987], ["O", 0.5683, 0.2796, 0.8172], ["O", 0.9679, 0.6681, 0.4637], ["O", 0.9822, 0.2787, 0.117], ["O", 0.1097, 0.8359, 0.5771], ["Be", 0.3129, 0.6762, 0.4877], ["O", 0.2346, 0.4747, 0.0521], ["O", 0.101, 0.1587, 0.7857], ["O", 0.4635, 0.5041, 0.0688], ["Be", 0.4506, 0.6139, 0.7663], ["O", 0.6, 0.8786, 0.3336], ["O", 0.189, 0.6882, 0.4153], ["Be", 0.4826, 0.8467, 0.4094], ["Ta", 0.8632, 0.7526, 0.3463], ["Ta", 0.3367, 0.4325, 0.6997], ["O", 0.1731, 0.9771, 0.9362], ["O", 0.5456, 0.8673, 0.5503], ["Be", 0.0136, 0.5676, 0.1675], ["Ta", 0.0064, 0.8217, 0.0897], ["O", 0.3136, 0.7116, 0.1716], ["O", 0.3656, 0.3795, 0.8685], ["O", 0.7639, 0.6217, 0.3597]]}, "run_times": ["r²SCAN and HSE06 on the channel's crystal in our DFT code (8 atoms): 44 s on 16 vCPUs (Intel Xeon).", "melt, quench and vibrations of the glass with PET-MAD, 6 runs (134 atoms): 3,016 to 3,770 s each on 4 vCPUs (AMD EPYC).", "r²SCAN relaxation of the glass in our DFT code, 6 runs (134 atoms): 160 to 392 s each on 16 vCPUs (AMD EPYC, Intel Xeon).", "levels of the glass in our DFT code, once with HSE06 and twice with dielectric-dependent PBE0, 6 runs (134 atoms): 211 to 524 s each on 16 vCPUs (AMD EPYC, Intel Xeon).", "melt and quench of the insulator on the channel with PET-MAD, 10 runs (271 atoms): 754 to 2,541 s each on 16 vCPUs (AMD EPYC, Intel Xeon).", "r²SCAN relaxation of the stack in our DFT code, 10 runs (271 atoms): 244 to 403 s each on 16 vCPUs (AMD EPYC, Intel Xeon)."]}